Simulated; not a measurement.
{"formula": "Cs5IrO6", "space_group": "C2/m", "property": "orbital make-up of the electronic states", "method": {"name": "r²SCAN, with Löwdin's projections of the states", "program": "our DFT code", "known_error": "In our tests on 61 crystals, our DFT code and VASP agreed within 0.05 eV on a centre and 1 point on a share nine times in ten, but another choice of orbitals often changes a share by 10 to 60% of itself, and typically moves a centre by 0.1 eV, or by 0.3 for an early metal's d and 0.7 for a metal's p."}, "notes": ["Our DFT code projects the states on free atoms' orbitals, made orthogonal by Löwdin's method, and our own script averages over energy, so counts and shares are approximate.", "A shell's centre is the mean energy of the middle 80% of its filled states, over all its element's atoms, and its marks are the means around their 10% and 90% points. Its count includes its share of the bonds, so a formally empty shell has one too.", "What a shell has below the lowest energy that is counted, as in the 2s bands of N, O and F, is left out, so its count can be short.", "Energies are from the Fermi level, and states are counted down to −12 eV, or −17 for Cs 5p. A shell may have gaps between its marks, so its centre is a mean and needn't be a level. Weight in a distant band can pull a mark far out, and the centre too.", "Densities of states are of both spins, and are converged to about 5%, except beside narrow peaks and in dips. Those at the Fermi level are averaged over about 0.1 eV, so beside a steep edge they take in its tail.", "The empty d shell of Cs isn't projected on, though those of Ca, Sr and Ba are. So the other atoms' figures take in part of that weight, and can read up to about a fifth higher than they would beside one of those three.", "The rest of the states lies in shells that aren't named, such as most elements' outer s, or in no orbital, as between the atoms. Most metals' empty p shells aren't projected on, so their neighbours' counts and shares take in part of that weight.", "These states are calculated without spin–orbit coupling, which would split Cs 5p and Ir 5d.", "The remaining notes are on the crystal's structure and ground state.", "Without a U, r²SCAN can turn an insulating oxide or halide with moments into a metal.", "The magnetic orders were compared without spin–orbit coupling, which is strong on Ir, and can change which is lowest.", "r²SCAN can give a metal moments that are too large, or that the real one lacks, and can choose the wrong order."], "caution": "The crystal's structure or ground state is in some doubt; see the notes after the results.", "structure": {"cell": {"a": 6.99, "b": 12.01, "c": 6.738, "beta": 111.21}, "sites": [["Cs", "2a", 0, 0, 0], ["Cs", "4g", 0, 0.3371, 0], ["Cs", "4h", 0, 0.1684, 0.5], ["Ir", "2d", 0, 0.5, 0.5], ["O", "4i", 0.3343, 0, 0.6794], ["O", "8j", 0.1731, 0.3876, 0.6772]], "relaxed_in": "r²SCAN", "starting_structure": "a calculated one from the Alexandria database"}, "values": {"filled_shells": {"Cs 5p": {"electrons_per_atom": 5.9, "centre_eV": -8.76, "lower_mark_eV": -9.7, "upper_mark_eV": -7.8}, "Ir 5d": {"electrons_per_atom": 5.9, "centre_eV": -5.46, "lower_mark_eV": -6.4, "upper_mark_eV": -2.0}, "O 2p": {"electrons_per_atom": 5.0, "centre_eV": -2.46, "lower_mark_eV": -5.8, "upper_mark_eV": -0.9}}, "states_at_the_fermi_level_per_eV_per_atom": 0.45, "mean_states_per_eV_per_atom_in_ranges_from_the_fermi_level": {"−1.5 to 0 eV": 0.64, "−0.3 to 0 eV": 0.54, "0 to 0.3 eV": 0.24, "0 to 1.5 eV": 0.22}, "shares_at_the_fermi_level_percent": {"O 2p": 61, "Ir 5d": 33, "the rest": 6}, "states_at_the_fermi_level_per_eV_per_atom_of_its_element": {"Ir 5d": 1.77, "O 2p": 0.55}}, "ground_state": {"method": "r²SCAN", "program": "our DFT code", "energy_above_hull_meV_per_atom": 17, "magnetic_order": "ferromagnetic", "kind_of_order_is_decided_in_this_method": false}, "notes_on_the_results": {"notes": ["Within 1.5 eV of the Fermi level the density of states, per eV and atom and averaged over about 0.1 eV, is highest (1.86) at −1.35 eV. It stays above half of that from −1.93 to −1.18 eV, which reaches beyond those 1.5 eV. Within 1.5 eV of the Fermi level it is lowest (0.000) at the upper end of that range.", "The remaining notes are on the crystal's structure and ground state.", "The magnetic order is undecided, since the lowest states are too close to rank with confidence."]}, "run_times": {"this_property": ["Our DFT code, r²SCAN single point with density of states (12 atoms, 6×6×6 k-mesh, 1,584-point k-mesh for the density of states, spin-polarised): 3.2 min on 16 vCPUs (Intel Xeon)."]}}